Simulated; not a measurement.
{"formula": "CoPdSe3", "space_group": "P-1", "property": "band gap", "method": {"name": "HSE06, without phonons or spin–orbit coupling", "program": "dft", "known_error": "In our tests HSE06 left no gap in two magnets that are measured to have one of about 1 eV or more."}, "notes": ["The calculation keeps the crystal's symmetry, so it could miss a gap that needs orbitals or charges to order, or atoms to pair.", "The remaining notes are on the crystal's structure and ground state.", "Without a U, r²SCAN can turn an insulating sulfide or selenide with moments into a metal, as r²SCAN did GaV₄S₈ in our tests, though most such metals had no gap in HSE06 either.", "r²SCAN can give a metal moments that are too large, or that the real one lacks, and can choose the wrong order."], "caution": "The crystal's structure or ground state is in some doubt; see the notes after the results.", "values": {"band_gap_eV": 0.0}, "structure": {"cell": {"a": 3.754, "b": 6.665, "c": 7.953, "alpha": 82.78, "beta": 76.7, "gamma": 85.32}, "sites": [["Co", "2i", 0.1821, 0.3548, 0.166], ["Pd", "2i", 0.4765, 0.1427, 0.6357], ["Se", "2i", 0.0382, 0.3171, 0.4651], ["Se", "2i", 0.0847, 0.017, 0.1768], ["Se", "2i", 0.3439, 0.4251, 0.8607]], "relaxed_in": "r²SCAN", "starting_structure": "a calculated one from the Alexandria database"}, "ground_state": {"method": "r²SCAN", "program": "dft", "energy_above_hull_meV_per_atom": 111, "band_gap_eV": 0.0, "magnetic_order": "ferromagnetic", "kind_of_order_is_decided_in_this_method": false}, "notes_on_the_results": {"notes": ["Neither spin has a gap at the Fermi level in HSE06.", "The remaining notes are on the crystal's structure and ground state.", "The crystal's relaxation began in space group C2/m with 10 atoms in the primitive cell, and didn't keep that symmetry.", "The magnetic order is undecided, since the lowest states are too close to rank with confidence."]}, "run_times": {"this_property": ["HSE06 single point with band energies, 2 runs (10 atoms, 84 k-points, bands at 15 k-points, spin-polarised): 3.0 to 3.5 min each on 16 vCPUs (Intel Xeon).", "PBEsol+U single point, 2 runs (10 atoms, 16 k-points, spin-polarised): 16 s each on 4 vCPUs (Intel Xeon).", "PBEsol+U search for the lowest filling of the orbitals (10 atoms, 16 k-points, spin-polarised, light settings): 96 s on 4 vCPUs (Intel Xeon).", "Together these used 1.9 vCPU-hours."]}}